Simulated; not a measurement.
{"formula": "SrNiUSe3", "space_group": "Cmcm", "property": "Bader charges", "method": {"name": "r²SCAN, with Bader's analysis of the density", "program": "our DFT code", "known_error": "In our tests on over 100 crystals, our DFT code's and VASP's mean charges of an element differed by 0.01 e in the median, and by about 0.3 e at most, in perchlorates, where our DFT code's match a calculation with all the electrons."}, "notes": ["A Bader charge is not an oxidation state: in a salt it's usually smaller, and in an alloy it also counts how the atoms share the space.", "Our own script averages the atoms' charges, and gives any maximum of the density on a bond between two like atoms of a non-metal or metalloid to those atoms.", "The values leave out spin–orbit coupling.", "The remaining notes are on the crystal's structure and ground state.", "A partly filled 5f shell has several states in r²SCAN, and a calculation can end in one that is up to 0.1 eV per atom above the lowest, with another gap and another ranking of the magnetic orders.", "The ground state's moments on uranium are the spins alone, without the orbital moments that spin–orbit coupling brings. The real moments on uranium, and their order, may be quite different, or they may vanish.", "r²SCAN puts the filled 5f levels of uranium too high and the empty ones too low, so the real gap may be much wider than r²SCAN's.", "r²SCAN can choose the wrong magnetic order, or give one to a crystal that really has none."], "caution": "The crystal's structure or ground state is in some doubt; see the notes after the results.", "structure": {"cell": {"a": 4.052, "b": 13.565, "c": 10.585}, "sites": [["Sr", "4c", 0, 0.253, 0.25], ["Ni", "4c", 0, 0.5263, 0.25], ["U", "4a", 0, 0, 0], ["Se", "4c", 0, 0.9258, 0.25], ["Se", "8f", 0, 0.3605, 0.5745]], "relaxed_in": "r²SCAN", "starting_structure": "a calculated one from the Alexandria database"}, "values": {"mean_charges_e": {"Sr": 1.51, "Ni": 0.12, "U": 1.84, "Se": -1.16}, "mean_basin_volumes_Å3": {"Sr": 19.3, "Ni": 14.6, "U": 20.6, "Se": 30.3}}, "ground_state": {"method": "r²SCAN", "program": "our DFT code", "energy_above_hull_meV_per_atom": 47, "magnetic_order": "ferrimagnetic", "kind_of_order_is_decided_in_this_method": false}, "notes_on_the_results": {"notes": ["The remaining notes are on the crystal's structure and ground state.", "The magnetic order is undecided, since the lowest states are too close to rank with confidence.", "The gap depends on the order: in r²SCAN and on the same k-points, another state, with opposed spins and no net moment, has a gap that is 0.10 eV wider."]}, "run_times": {"this_property": ["Our DFT code, r²SCAN single point with Bader charges (12 atoms, 144 k-points, spin-polarised): 79 s on 16 vCPUs (Intel Xeon)."]}}